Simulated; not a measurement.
{"formula": "IrZnIn4", "space_group": "I4/mcm", "property": "orbital make-up of the electronic states", "method": {"name": "r²SCAN, with Löwdin's projections of the states", "program": "our DFT code", "known_error": "In our tests on 61 crystals, our DFT code and VASP agreed within 0.05 eV on a centre and 1 point on a share nine times in ten, but another choice of orbitals often changes a share by 10 to 60% of itself, and typically moves a centre by 0.1 eV, or by 0.3 for an early metal's d and 0.7 for a metal's p."}, "notes": ["Our DFT code projects the states on free atoms' orbitals, made orthogonal by Löwdin's method, and our own script averages over energy, so counts and shares are approximate.", "A shell's centre is the mean energy of the middle 80% of its filled states, over all its element's atoms, and its marks are the means around their 10% and 90% points. Its count includes its share of the bonds, so a formally empty shell has one too.", "In our tests against measurement (in arXiv:1505.05245 and arXiv:2007.11150), r²SCAN put the d states of Zn and Cd 1.6 to 3.2 eV too high.", "Energies are from the Fermi level, and states are counted down to −12 eV, or −17 for Zn 3d, In 5s and In 5p. A shell may have gaps between its marks, so its centre is a mean and needn't be a level. Weight in a distant band can pull a mark far out, and the centre too.", "Densities of states are of both spins, and are converged to about 5%, except beside narrow peaks and in dips. Those at the Fermi level are averaged over about 0.1 eV, so beside a steep edge they take in its tail.", "The rest of the states lies in shells that aren't named, such as most elements' outer s, or in no orbital, as between the atoms. Most metals' empty p shells aren't projected on, so their neighbours' counts and shares take in part of that weight.", "These states are calculated without spin–orbit coupling, which would split In 5p and Ir 5d."], "structure": {"cell": {"a": 6.905, "c": 10.47}, "sites": [["Ir", "4a", 0, 0, 0.25], ["Zn", "4c", 0, 0, 0], ["In", "16l", 0.1575, 0.6575, 0.1389]], "relaxed_in": "r²SCAN", "starting_structure": "a calculated one from the Alexandria database"}, "values": {"filled_shells": {"Ir 5d": {"electrons_per_atom": 8.2, "centre_eV": -2.57, "lower_mark_eV": -4.5, "upper_mark_eV": -1.0}, "Zn 3d": {"electrons_per_atom": 10.0, "centre_eV": -7.47, "lower_mark_eV": -7.6, "upper_mark_eV": -7.2}, "In 5s": {"electrons_per_atom": 1.1, "centre_eV": -5.56, "lower_mark_eV": -9.1, "upper_mark_eV": -1.6}, "In 5p": {"electrons_per_atom": 2.1, "centre_eV": -3.56, "lower_mark_eV": -8.0, "upper_mark_eV": -0.5}}, "states_at_the_fermi_level_per_eV_per_atom": 0.4, "mean_states_per_eV_per_atom_in_ranges_from_the_fermi_level": {"−1.5 to 0 eV": 0.49, "−0.3 to 0 eV": 0.43, "0 to 0.3 eV": 0.39, "0 to 1.5 eV": 0.26}, "shares_at_the_fermi_level_percent": {"In 5p": 54, "In 5s": 17, "Ir 5d": 17, "Zn 3d": 1, "the rest": 11}, "states_at_the_fermi_level_per_eV_per_atom_of_its_element": {"Ir 5d": 0.42, "Zn 3d": 0.014, "In 5s": 0.11, "In 5p": 0.33}}, "ground_state": {"method": "r²SCAN", "program": "our DFT code", "energy_above_hull_meV_per_atom": 19, "magnetic_order": "none"}, "notes_on_the_results": {"notes": ["Within 1.5 eV of the Fermi level the density of states, per eV and atom and averaged over about 0.1 eV, is highest (0.60) at −1.10 eV. Within 1.5 eV of the Fermi level it is lowest (0.12) at +1.20 eV."]}, "run_times": {"this_property": ["Our DFT code, r²SCAN single point with density of states (12 atoms, 7×7×7 k-mesh, 13×13×13 k-mesh for the density of states): 33 s on 16 vCPUs (AMD EPYC)."]}}